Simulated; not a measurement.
{"formula": "Cr2TeO6", "space_group": "P4_2/mnm", "property": "Bader charges", "method": {"name": "r²SCAN+U (U = 1 eV on Cr), with Bader's analysis of the density", "program": "our DFT code", "known_error": "In our tests on over 100 crystals, our DFT code's and VASP's mean charges of an element differed by 0.01 e in the median, and by about 0.3 e at most, in perchlorates, where our DFT code's match a calculation with all the electrons."}, "notes": ["A Bader charge is not an oxidation state: in a salt it's usually smaller, and in an alloy it also counts how the atoms share the space.", "Our own script averages the atoms' charges, and gives any maximum of the density on a bond between two like atoms of a non-metal or metalloid to those atoms.", "The values leave out spin–orbit coupling.", "The remaining notes are on the crystal's structure and ground state.", "In our tests on oxides, the gap in r²SCAN with a U missed measured ones by 0.5 eV on average, and was about as often too wide as too narrow.", "r²SCAN+U can choose the wrong magnetic order, or give one to a crystal that really has none."], "structure": {"cell": {"a": 4.561, "c": 9.028}, "sites": [["Cr", "4e", 0, 0, 0.335], ["Te", "2a", 0, 0, 0], ["O", "4f", 0.3001, 0.3001, 0], ["O", "8j", 0.3075, 0.3075, 0.3366]], "relaxed_in": "r²SCAN+U (U = 1 eV on Cr)", "starting_structure": "a measured one from the Crystallography Open Database"}, "values": {"mean_charges_e": {"Cr": 1.94, "Te": 3.46, "O": -1.22}, "mean_basin_volumes_Å3": {"Cr": 7.7, "Te": 8.5, "O": 11.7}}, "ground_state": {"method": "r²SCAN+U", "program": "our DFT code", "energy_above_hull_meV_per_atom": 0, "magnetic_order": "antiferromagnetic"}, "run_times": {"this_property": ["Our DFT code, r²SCAN+U single point with Bader charges (18 atoms, 192 k-points, spin-polarised): 48 s on 4 vCPUs (AMD EPYC)."]}}